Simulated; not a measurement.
{"formula": "GdCr2Al20", "space_group": "Fd-3m", "property": "a calculation that gave no result", "of": {"calculation": "a metal's optical spectrum", "settings": {"wavelength": 633, "thickness": 10, "windows": true}}, "method": {"name": "a metal's optical spectrum, for the crystal as relaxed in r²SCAN", "program": "dft"}, "notes": ["The remaining notes are on the crystal's structure and ground state.", "r²SCAN puts the magnetic metals Cr, Fe and Co too low in energy beside many of their compounds, so one that has been made can seem unstable, most of all where that element is among its competing phases.", "r²SCAN can give a metal moments that are too large, or that the real one lacks, and can choose the wrong order."], "structure": {"origin_choice": 2, "cell": {"a": 14.355}, "sites": [["Gd", "8a", 0.125, 0.125, 0.125], ["Cr", "16d", 0.5, 0.5, 0.5], ["Al", "16c", 0, 0, 0], ["Al", "48f", 0.4885, 0.125, 0.125], ["Al", "96g", 0.0584, 0.0584, 0.3264]], "relaxed_in": "r²SCAN", "starting_structure": "a measured one from the Crystallography Open Database"}, "ground_state": {"method": "r²SCAN", "program": "dft", "energy_above_hull_meV_per_atom": 3, "magnetic_order": "ferromagnetic"}, "notes_on_the_results": {"notes": ["The electrons settled in another state when the spectrum was calculated."]}, "run_times": {"this_calculation": ["r²SCAN single point with independent-particle optics (46 atoms, 5×5×5 k-mesh, 264 empty bands, spin-polarised): 82 min on 16 vCPUs (AMD EPYC)."]}}